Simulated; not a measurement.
{"film": "amorphous In–Sb oxide (In:Sb = 5:1)", "defect": "one added H", "series": "Added H atoms in amorphous In–Sb oxide (In:Sb = 5:1), from site to site", "method": "Plane-wave PAW DFT in our DFT code, at the one k-point (¼, ¼, ¼) and at the film's own fixed lattice. r²SCAN found the structures, with the middle of a smooth cutoff at 330 eV in the searches and then at 540 eV. HSE06, DD-PBE0 and HISS are single points at those structures, at 510 eV. DD-PBE0 has 1/ε∞ = 0.25 of exact exchange, by the film's calculated ε∞, and HISS is a double range-separated hybrid. An even number of electrons was relaxed without spin, and then tested for a lower magnetic state in r²SCAN, but in the hybrids only at saddles with a narrow gap. \"HSE06, relaxed\" is no single point, but has each structure converged again in HSE06. At each charge DFT relaxed starting structures about the site, and for a full shell that stayed there a learned potential proposed more. The lowest form at the site was taken, which needn't be the lowest in the cell. Where hops were searched, it then settled, step by step, into any lower minimum that it reaches with its electrons kept, either over less than 0.2 eV or, if that minimum is no hop away, by a way no higher than its lowest hop. Values are for the settled form unless they say otherwise. H was searched throughout one sphere, of radius 3.5 Å about an O, so its forms lie at different places. At +1 it's a hydroxyl. At −1 it was searched as H⁻ on metal, and separately as a hydroxyl beside two electrons that metals trap within 4.2 Å of the H, and a level takes the lower of those in each method unless it says otherwise. That second search mostly began by drawing two metals together as the O between them made way, or by making room for a lone pair on any Sn, Sb or Ge. It had no learned potential, hops or settling, so how fast its form arises is unknown, and charge 0 wasn't started from it. A hop moves an O or H by over 1.5 Å to another site, or changes what an H is bonded to. It keeps any trapped electrons at every minimum and saddle on its way, and in r²SCAN has a barrier back of at least 0.15 eV. Its barrier is r²SCAN's highest saddle over the start, with no zero-point energy or correction for images. Where it has several, those within 0.1 eV of that one were tested too, and some lower ones, as where its prefactor is large. Its rate adds the waiting time over any of them that lengthens the wait by a quarter or more in some method. An untested one may still be the slowest. A rate is along that one way, and counts no time in any minimum but the start. A hop's end may fall further. A single hop may be undone, so these aren't the activation energies of diffusion. Climbing-image nudged elastic bands (NEBs) ran towards the likeliest neighbouring minima. A saddle was sought at each hump, and any that converged was relaxed down both sides, until saddles, or NEBs with no hump, joined the two ends, or a few rounds had run. The lowest hops found are given, with each sort of end in turn. Rates are from harmonic transition-state theory with quantum modes and no thermal expansion, times Skodje and Truhlar's tunnelling factor for a parabolic barrier. A prefactor is one saddle's rate divided by exp(−barrier/kT), so it includes the zero-point energy, which the barrier leaves out. Every method's rate has r²SCAN's prefactor, in which any other mode within 15 cm⁻¹ of zero counts as 15. The modes are the whole cell's, at the lower cutoff. Structures and charges are r²SCAN's. A metal counts as bonded to O and to H within 2.65 and 2.45 Å for In and 2.55 and 2.25 Å for Sb. A bond to O is broken or made if it passes that by 0.15 Å on both sides. Coordinates are in Å from the O, the vacant site, the H or the middle of two H.", "film's_making": "The film is modelled by 6 cubic and periodic cells of 160 atoms, with no surface and no hydrogen of their own. They're fully oxidised (In at +3, Sb at +5), so no cation dopes them, and they have no carriers. A learned potential cooled each from a melt, at 30 K/ps from 1,900 to 700 K, at no pressure. Its cations began mixed at random, and cells so small can't show whether they would separate. 4 more of this film's cells were dropped for an O–O bond. r²SCAN relaxed the cells to zero pressure, though a cube keeps a shear stress, mostly of 1 to 2 GPa, and aged them: it put a vacancy (neutral, and +2) or a proton at each O, or a hydride beside each metal atom, relaxed, undid that and relaxed again, and kept forms that were over 0.04 eV lower with no O–O or metal–metal bond. A wider search can still find lower ones. A sputtered or ALD film isn't made so, and its structure may differ.", "known_errors": "A random sample of defects was repeated, across some tens of amorphous oxides of In or Sn with various other cations. At the same structures, 55 r²SCAN barriers differed in VASP by 0.04 eV (root mean square; 5% of their mean). Against the RPA at the same structures, 227 barriers differed by 14% of their mean in r²SCAN, 8% in HSE06, 7% in DD-PBE0 and 18% in HISS (root mean squares). On average r²SCAN's were 7% lower, and HISS's 7% higher. The following tests are of the same methods in amorphous In–Ga–Zn oxides, and not in this film. At 34 sites r²SCAN's search was repeated with twice the effort and another seed. Of their 50 lowest barriers, 37 stayed within 0.05 eV. The rest moved by a median of 24%, and three several-fold, mostly as the defect began in another form. At the full cutoff and with opposite finite differences, 12 hops' r²SCAN prefactors moved by 0.08 of a decade (root mean square; 20%), but the harmonic approximation itself wasn't tested. Converged again in cells eight times as large, in r²SCAN at the lower cutoff, 61 barriers moved by 0.10 eV (root mean square; 12% of their mean), and most where the defect rearranges the film widely. Nine more had saddles whose filled level lay over r²SCAN's conduction edge or within 0.3 eV of it, and at least four of those ionised. Even with their electrons kept at the defect, the nine fell by 25% on average (17% in HSE06 at those structures), and two by over 75%. ", "lab_check": "Nothing that this method gives for defects in this film has been checked against measurements. Against six measured amorphous oxides with Sn or Mg, HSE06's gaps were on average 31% too narrow, and HISS's and DD-PBE0's 12 and 15% off (root mean squares). What follows is of the same method in oxides of In, Ga and Zn alone. We found no measurement of single hops in a film, or of H⁻'s, so only H⁺'s long-range diffusion was tested. For H⁺ in crystalline In₂O₃, HSE06's diffusivity at 450 °C was 6 times the measured one, within our bar of 30 times, but its activation energy was 44% (0.21 eV) too high, which misses our bar of 25%. In amorphous InGaZnO₄, HSE06's diffusivity (a geometric mean of eight cells) was off from four measured ones by a factor of 12 (from the logarithms' root mean square), within the bar of 30, being about 12 times too low at 100 °C and 19 times too high at 400. Its activation energy was 54% (0.44 eV) over the slope through those four, which misses the bar of 25%, and the other methods' were 46 to 68% over. The search was widened after the first comparison, in which HSE06 had a factor of 14 and 61%. The four are from one study, by way of a later paper's figure, of films rich in H whose ratio we took to be 1:1:1, and don't lie on one line: deuterium's slope up to 200 °C is 0.89 eV, and H's from 300 °C is 1.29. In crystalline ZnO, where we set no bar as measured slopes disagree, HSE06's diffusivity at 300 °C was about 85 times two measured ones, which traps may lower. Models of films' anneals and transistors' drift that were built on like calculations have missed their tests against measurements.", "cell": {"atoms": "In50 Sb10 O100", "side_Å": 12.75, "film's_density_g/cm³": 6.74}, "site": "cell 5, site 125, an O that was chosen at random, apart from its cell's others", "charges": [{"charge": "+1", "start": {"hydrogen_is": "a hydroxyl", "hydrogen": [{"nearest_O_Å": 0.978, "next_O_Å": 1.88, "between_those_O_Å": 2.62, "nearest_O's_metals": "In at 2.13 Å (6 O), In at 2.21 Å (6 O), In at 2.29 Å (6 O)", "Bader_charge_e": 0.61}]}, "search": "15 relaxations at neighbouring places, 20 NEBs and 27 saddles", "hops": [{"hop": "the proton moves to another O", "saddles_on_the_way": 2, "H_moves_Å": [1.13], "film's_change": {"furthest_move": "O by 1.59 Å", "move_over_0.5_Å": "3 O", "bonds_broken": "6 In–O", "bonds_made": "2 In–O"}, "saddle": {"its_unstable_mode_moves_most": "H", "hydrogen": [{"nearest_O_Å": 1.206, "next_O_Å": 1.29, "between_those_O_Å": 2.49, "nearest_O's_metals": "In at 2.12 Å (6 O), In at 2.15 Å (5 O), In at 2.22 Å (6 O)", "Bader_charge_e": 0.61}], "atoms_within_3.5_Å_of_the_moving_H_xyz": "H 0.00 0.00 0.00; O -0.42 0.12 1.13; O 0.37 -0.04 -1.23; O -1.36 -1.86 -0.74; O -1.85 1.29 -0.96; Sb -1.46 -0.38 -2.03; O 2.49 0.61 0.57; In -0.85 2.22 1.17; In 1.87 1.53 -1.26; In -1.78 -1.62 1.32; O 1.22 -1.99 1.45; In 1.18 0.06 2.51; O 0.36 2.79 -0.44; In 2.60 -1.42 -0.04; O 1.83 -2.41 -1.75", "imaginary_wavenumber_cm⁻¹": 972}, "end": {"hydrogen_is": "a hydroxyl", "hydrogen": [{"nearest_O_Å": 0.985, "next_O_Å": 2.02, "between_those_O_Å": 2.97, "nearest_O's_metals": "Sb at 2.08 Å (6 O), In at 2.23 Å (5 O)", "Bader_charge_e": 0.6}]}, "end_over_the_start_eV": {"r²SCAN": 0.28, "HSE06": 0.22, "DD-PBE0": 0.22, "HISS": 0.17, "HSE06, relaxed": 0.22}, "barrier_eV": {"r²SCAN": 0.59, "HSE06": 0.59, "DD-PBE0": 0.6, "HISS": 0.65, "HSE06, relaxed": 0.59}, "barrier's_range_across_methods": {"eV": 0.07, "percent_of_their_mean": 11}, "zero-point_change_eV": -0.11, "rates": {"100 °C": {"prefactor_THz": 51.0, "log10_of_the_rate_per_second": {"r²SCAN": 5.8, "HSE06": 5.7, "DD-PBE0": 5.7, "HISS": 4.9, "HSE06, relaxed": 5.7}, "range_in_decades": 0.9, "H's_rate_over_D's": 5.0}, "250 °C": {"prefactor_THz": 13.0, "log10_of_the_rate_per_second": {"r²SCAN": 7.5, "HSE06": 7.4, "DD-PBE0": 7.4, "HISS": 6.8, "HSE06, relaxed": 7.4}, "range_in_decades": 0.7, "H's_rate_over_D's": 3.1}, "400 °C": {"prefactor_THz": 6.9, "log10_of_the_rate_per_second": {"r²SCAN": 8.4, "HSE06": 8.4, "DD-PBE0": 8.4, "HISS": 7.9, "HSE06, relaxed": 8.4}, "range_in_decades": 0.5, "H's_rate_over_D's": 2.4}}}, {"hop": "the proton moves to another O", "saddles_on_the_way": 1, "H_moves_Å": [1.09], "film's_change": {"furthest_move": "O by 0.72 Å", "move_over_0.5_Å": "1 O", "bonds_broken": "2 In–O"}, "saddle": {"its_unstable_mode_moves_most": "H", "hydrogen": [{"nearest_O_Å": 1.198, "next_O_Å": 1.27, "between_those_O_Å": 2.42, "nearest_O's_metals": "In at 2.10 Å (6 O), In at 2.13 Å (5 O), In at 2.19 Å (6 O)", "Bader_charge_e": 0.61}], "atoms_within_3.5_Å_of_the_moving_H_xyz": "H 0.00 0.00 0.00; O -0.92 -0.04 0.77; O 1.20 0.20 -0.37; In 0.64 -0.21 2.16; O 0.75 -2.19 1.03; In -1.32 2.05 0.69; O -1.37 -1.70 -1.30; In 2.07 -1.66 -0.55; O -0.18 2.60 -0.98; In 1.26 1.42 -2.07; In -2.25 -1.78 0.64; O -2.38 1.00 -1.55; O 0.03 2.05 2.28; O -0.61 0.64 -3.25; O 2.63 0.13 2.19", "imaginary_wavenumber_cm⁻¹": 990}, "end": {"hydrogen_is": "a hydroxyl", "hydrogen": [{"nearest_O_Å": 0.987, "next_O_Å": 1.87, "between_those_O_Å": 2.72, "nearest_O's_metals": "In at 2.10 Å (5 O), In at 2.13 Å (6 O)", "Bader_charge_e": 0.61}]}, "end_over_the_start_eV": {"r²SCAN": 0.45, "HSE06": 0.34, "DD-PBE0": 0.34, "HISS": 0.25, "HSE06, relaxed": 0.33}, "barrier_eV": {"r²SCAN": 0.71, "HSE06": 0.65, "DD-PBE0": 0.66, "HISS": 0.65, "HSE06, relaxed": 0.64}, "barrier's_range_across_methods": {"eV": 0.07, "percent_of_their_mean": 11}, "zero-point_change_eV": -0.11, "rates": {"100 °C": {"prefactor_THz": 450.0, "log10_of_the_rate_per_second": {"r²SCAN": 5.1, "HSE06": 5.9, "DD-PBE0": 5.8, "HISS": 5.8, "HSE06, relaxed": 6.0}, "range_in_decades": 1.0, "H's_rate_over_D's": 4.9}, "250 °C": {"prefactor_THz": 140.0, "log10_of_the_rate_per_second": {"r²SCAN": 7.3, "HSE06": 7.9, "DD-PBE0": 7.8, "HISS": 7.8, "HSE06, relaxed": 8.0}, "range_in_decades": 0.7, "H's_rate_over_D's": 3.1}, "400 °C": {"prefactor_THz": 75.0, "log10_of_the_rate_per_second": {"r²SCAN": 8.6, "HSE06": 9.0, "DD-PBE0": 9.0, "HISS": 9.0, "HSE06, relaxed": 9.1}, "range_in_decades": 0.5, "H's_rate_over_D's": 2.4}}}, {"hop": "the proton moves to another O", "saddles_on_the_way": 2, "H_moves_Å": [2.39], "film's_change": {"furthest_move": "In by 0.38 Å", "bonds_broken": "1 In–O"}, "saddle": {"its_unstable_mode_moves_most": "H", "hydrogen": [{"nearest_O_Å": 1.211, "next_O_Å": 1.22, "between_those_O_Å": 2.36, "nearest_O's_metals": "Sb at 2.00 Å (6 O), In at 2.23 Å (6 O), In at 2.33 Å (6 O)", "Bader_charge_e": 0.61}], "atoms_within_3.5_Å_of_the_moving_H_xyz": "H 0.00 0.00 0.00; O -1.16 -0.07 0.34; O 1.02 -0.47 -0.47; In -0.28 -2.15 -0.22; Sb -2.03 0.96 -1.13; In 2.37 -0.06 1.21; O -0.48 2.17 -1.55; O -1.66 -0.77 -2.10; O 0.93 -0.63 2.61; In 1.81 0.04 -2.39; In -2.13 -0.29 2.34; O 2.04 1.97 1.47; O -1.01 1.39 2.77; In 1.49 2.98 -0.32; O -2.28 2.53 0.15; O -1.27 -2.27 2.23; O 1.02 -3.06 1.21", "imaginary_wavenumber_cm⁻¹": 889}, "end": {"hydrogen_is": "a hydroxyl", "hydrogen": [{"nearest_O_Å": 0.985, "next_O_Å": 1.79, "between_those_O_Å": 2.56, "nearest_O's_metals": "In at 2.15 Å (5 O), In at 2.20 Å (6 O), In at 2.29 Å (5 O)", "Bader_charge_e": 0.6}]}, "end_over_the_start_eV": {"r²SCAN": 0.61, "HSE06": 0.6, "DD-PBE0": 0.6, "HISS": 0.61, "HSE06, relaxed": 0.61}, "barrier_eV": {"r²SCAN": 0.79, "HSE06": 0.78, "DD-PBE0": 0.79, "HISS": 0.83, "HSE06, relaxed": 0.8}, "barrier's_range_across_methods": {"eV": 0.05, "percent_of_their_mean": 6}, "zero-point_change_eV": -0.12, "rates": {"100 °C": {"prefactor_THz": 570.0, "log10_of_the_rate_per_second": {"r²SCAN": 4.0, "HSE06": 4.2, "DD-PBE0": 4.0, "HISS": 3.5, "HSE06, relaxed": 4.0}, "range_in_decades": 0.6, "H's_rate_over_D's": 4.0}, "250 °C": {"prefactor_THz": 190.0, "log10_of_the_rate_per_second": {"r²SCAN": 6.6, "HSE06": 6.7, "DD-PBE0": 6.6, "HISS": 6.3, "HSE06, relaxed": 6.6}, "range_in_decades": 0.5, "H's_rate_over_D's": 2.8}, "400 °C": {"prefactor_THz": 110.0, "log10_of_the_rate_per_second": {"r²SCAN": 8.1, "HSE06": 8.2, "DD-PBE0": 8.1, "HISS": 7.8, "HSE06, relaxed": 8.1}, "range_in_decades": 0.4, "H's_rate_over_D's": 2.3}}}]}, {"charge": "−1", "start": {"hydrogen_is": "H on metal", "hydrogen": [{"nearest_O_Å": 2.355, "its_metals": "In at 1.87 Å (5 O), In at 1.88 Å (5 O), In at 2.31 Å (6 O)", "Bader_charge_e": -0.44}]}, "search": "22 relaxations at neighbouring places, 12 NEBs and 18 saddles", "ionising": "It can give electrons to the conduction band, as it becomes a hydroxyl. In r²SCAN the lowest such way found has its top 0.67 eV over the start. That is only an upper bound, and has no rate, since the band lies well over its true edge at this k-point.", "hops": "None with a converged saddle and its electrons trapped all the way was found within about 2.5 eV, which doesn't show that there is none."}], "note_on_the_runs": "A run of rough relaxations has up to four, with the time of all and the steps of the longest.", "run_times": ["rough r²SCAN relaxations of a search, in our DFT code, 10 runs (161 atoms): 137 to 680 s each on 4 vCPUs (AMD EPYC).", "rough r²SCAN bands, with their saddles and descents, in our DFT code, 32 runs (161 atoms): 326 to 3,759 s each on 4 vCPUs (AMD EPYC, Intel Xeon).", "r²SCAN saddle search and single point, in our DFT code, 4 runs (161 atoms): 170 to 751 s each on 8 vCPUs (AMD EPYC, Intel Xeon).", "single points in HSE06, DD-PBE0, HISS, with the search for lower states, in our DFT code, 6 runs (161 atoms): 641 to 1,436 s each on 16 vCPUs (AMD EPYC, Intel Xeon).", "HSE06 saddle search and single point, in our DFT code, 3 runs (161 atoms): 763 to 2,205 s each on 16 vCPUs (AMD EPYC, Intel Xeon).", "r²SCAN relaxation and single point, in our DFT code, 3 runs (161 atoms): 177 to 608 s each on 8 vCPUs (AMD EPYC, Intel Xeon).", "HSE06 relaxation and single point, in our DFT code, 3 runs (161 atoms): 416 to 607 s each on 16 vCPUs (AMD EPYC, Intel Xeon).", "the whole cell's rough r²SCAN force constants, by finite differences, in our DFT code, 4 runs (161 atoms): 196 to 203 s each on one H100."]}